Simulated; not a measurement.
{"formula": "Ba2Au2SnAs", "space_group": "P-6m2", "property": "magnetic ground state among collinear orders", "method": {"name": "r²SCAN", "program": "dft", "known_error": "On metals with no moment on V to Ni or in an f shell in our tests, it told rightly whether a magnet has a net moment or is an antiferromagnet in 4 of 7, gave moments to 7 of 18 that have no magnetic order, and made weak magnets' moments several times too large. Its competing phases and elements may have used any of our builds. Put on one zero, their energies agreed within 0.13 meV per atom in nine of ten, but about one magnetic run in fifty ended in another state."}, "notes": ["The moments are spins alone, and a site's is that within a sphere whose radius is about 0.4 of its atom's shortest bond.", "The values with spin–orbit coupling rest on a further run, with no atom moved and the spins started along c. All the others leave it out.", "This is the lowest state found from two collinear starts."], "caution": "Some of these results are doubtful; see the notes after them.", "structure": {"cell": {"a": 4.651, "c": 9.561}, "sites": [["Ba", "2g", 0, 0, 0.2355], ["Au", "1c", "1/3", "2/3", 0], ["Au", "1f", "2/3", "1/3", 0.5], ["Sn", "1d", "1/3", "2/3", 0.5], ["As", "1e", "2/3", "1/3", 0]], "relaxed_in": "r²SCAN", "starting_structure": "a calculated one from the Open Quantum Materials Database"}, "values": {"magnetic_order": "ferromagnetic", "kind_of_order_is_decided_in_this_method": false, "net_moment_μB_per_formula_unit": 0.26, "magnetisation_T": 0.017, "site_moments_μB": {"Sn": 0.05}, "spin_polarisation_at_fermi_level_percent": -55, "with_spin_orbit": {"net_spin_moment_μB_per_formula_unit": 0.23}, "without_it_on_the_same_k_points": {"net_spin_moment_μB_per_formula_unit": 0.18}}, "ground_state": {"method": "r²SCAN", "program": "dft", "energy_above_hull_meV_per_atom": 23}, "notes_on_the_results": {"notes": ["The polarisation is averaged over about 0.1 eV, and is negative since it favours the minority spin.", "The magnetic order is undecided, since no order with opposed spins was tried. The values are for parallel spins. DFT often gives a metal weak moments that the real one lacks, so this one's may not be real.", "Its states at the Fermi level have no value with spin–orbit coupling, since the ground state and the further runs with it and without it don't all have the same net moment, which may or may not be the coupling's doing."]}}